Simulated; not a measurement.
{"formula": "BaMgPt2Zn", "space_group": "I-4m2", "property": "electric field gradients and quadrupole couplings", "method": {"name": "r²SCAN", "program": "dft", "known_error": "These runs use's own PAW data, which differ from the ground state's."}, "notes": ["The gradients are for atoms at rest. Vzz is the tensor's principal value of largest size. A coupling is the size of eQVzz/h, for the isotope's tabulated quadrupole moment Q (Stone, IAEA, INDC(NDS)-0833, 2021).", "Spin–orbit coupling is left out, which can move the gradients at and beside Pt. In our tests it moved some heavy elements' by next to nothing, and Bi's in Bi₂Se₃ by over half.", "We haven't compared a gradient at Pt with measurement, so the known error doesn't cover it."], "caution": "Some of these results are doubtful; see the notes after them.", "values": {"sites": {"Ba": {"Vzz_1e21_V_per_m2": 6.38, "asymmetry": 0.0, "isotope": "137Ba", "quadrupole_coupling_size_MHz": 36.4, "highest_NQR_line_MHz": 18.2}, "Mg": {"Vzz_1e21_V_per_m2": 0.64, "asymmetry": 0.0, "isotope": "25Mg", "quadrupole_coupling_size_MHz": 3.08, "highest_NQR_line_MHz": 0.923}, "Pt": {"Vzz_1e21_V_per_m2": -21.8, "asymmetry": 0.6, "Vzz_axis": "along c (towards a neighbouring Pt)"}, "Zn": {"Vzz_1e21_V_per_m2": 1.91, "asymmetry": 0.0, "isotope": "67Zn", "quadrupole_coupling_size_MHz": 5.64, "highest_NQR_line_MHz": 1.69}}}, "structure": {"cell": {"a": 4.312, "c": 11.638}, "sites": [["Ba", "2a", 0, 0, 0], ["Mg", "2c", 0, 0.5, 0.25], ["Pt", "4e", 0, 0, 0.3823], ["Zn", "2d", 0, 0.5, 0.75]], "relaxed_in": "r²SCAN", "starting_structure": "a calculated one from the Open Quantum Materials Database"}, "ground_state": {"method": "r²SCAN", "program": "dft", "energy_above_hull_meV_per_atom": 33, "magnetic_order": "none"}, "notes_on_the_results": {"notes": ["By Löwdin's projections in the DFT code, Pt's d orbitals hold 9.35 electrons, and dxy + dx²−y² − (dxz + dyz)/2 − dz² is +0.05, with z along the axis of Vzz. These counts move charge from anions to cations, so they compare only between sites with like neighbours, and to about 0.03 electron. A positive imbalance makes Vzz more positive, but uneven p orbitals, which aren't counted, often outweigh it.", "The gradient at Pt is what is left of large parts that cancel.", "At Ba, Mg and Zn, a coarser mesh of k-points may change the gradient by up to a quarter, or by 0.04 × 10²¹ V/m² where it is small."]}, "run_times": {"this_property": ["r²SCAN single point with electric field gradients (5 atoms, 4,000 k-points): 73 s on 4 vCPUs (Intel Xeon).", "r²SCAN single point with electric field gradients on a coarser k-mesh as a check (5 atoms, 1,728 k-points): 28 s on 4 vCPUs (Intel Xeon).", "r²SCAN single point (5 atoms, 864 k-points): 23 s on 4 vCPUs (AMD EPYC).", "Together these used 8.3 vCPU-minutes."]}}